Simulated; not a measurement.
{"formula": "LaCo5Si3", "space_group": "Cmcm", "property": "magnetic ground state among collinear orders", "method": {"name": "r²SCAN", "program": "dft", "known_error": "On metals of V to Ni other than oxides and halides in our tests, it told rightly whether a magnet has a net moment or is an antiferromagnet in 82 of 96, made strong magnets' net moments 14% too large on average, and gave moments to 13 of 22 that have no magnetic order. Its competing phases and elements may have used any of our builds. Put on one zero, their energies agreed within 0.13 meV per atom in nine of ten, but about one magnetic run in fifty ended in another state."}, "notes": ["The moments are spins alone, and a site's is that within a sphere whose radius is about 0.4 of its atom's shortest bond.", "A label such as Co1 counts that element's sites, in the structure's order.", "r²SCAN puts the magnetic metals Cr, Fe and Co too low in energy beside many of their compounds, so one that has been made can seem unstable, most of all where that element is among its competing phases.", "Plain r²SCAN's moments in the antiferromagnetic metals that we tested were about right where the measured ones are large, but 1 to 2 μB too high where those are about 2 μB or less. Plain r²SCAN also gives moments, small or large, to many metals that have no magnetic order."], "caution": "Some of these results are doubtful; see the notes after them.", "values": {"magnetic_order": "antiferromagnetic", "kind_of_order_is_decided_in_this_method": true, "net_moment_μB_per_formula_unit": 0.0, "site_moments_μB": {"Co1": [1.54, -1.54], "Co2": [0.81, -0.81], "Co3": [1.32, -1.32]}, "list_of_orders": [{"order": "parallel spins (0.4 to 1.5 μB on Co)", "energy_meV_per_magnetic_atom": 0}, {"order": "the ground state's order (spins opposed in none of the Co1–Co2 pairs at 2.37 Å, half of the Co1–Co3 pairs at 2.51 Å, half of the Co2–Co2 pairs at 2.76 Å, all of the Co3–Co3 pairs at 3.26 Å and all of the Co2–Co3 pairs at 3.96 Å)", "energy_meV_per_magnetic_atom": 4.2}, {"order": "spins opposed in none of the Co1–Co2 pairs at 2.37 Å, none of the Co1–Co3 pairs at 2.51 Å, all of the Co2–Co2 pairs at 2.76 Å, none of the Co3–Co3 pairs at 3.26 Å and all of the Co2–Co3 pairs at 3.96 Å", "energy_meV_per_magnetic_atom": 4.5}, {"order": "spins opposed in all of the Co1–Co2 pairs at 2.37 Å, all of the Co1–Co3 pairs at 2.51 Å, none of the Co2–Co2 pairs at 2.76 Å, none of the Co3–Co3 pairs at 3.26 Å and none of the Co2–Co3 pairs at 3.96 Å (0.2 to 1.2 μB on Co)", "energy_meV_per_magnetic_atom": 39}]}, "structure": {"cell": {"a": 3.83, "b": 11.834, "c": 11.156}, "sites": [["La", "4c", 0, 0.1802, 0.25], ["Co", "4a", 0, 0, 0], ["Co", "8f", 0, 0.1882, 0.5603], ["Co", "8f", 0, 0.4562, 0.1469], ["Si", "4c", 0, 0.8974, 0.25], ["Si", "8f", 0, 0.375, 0.5367]], "relaxed_in": "r²SCAN", "starting_structure": "a calculated one from the Alexandria database"}, "ground_state": {"method": "r²SCAN", "program": "dft", "energy_above_hull_meV_per_atom": 20}, "notes_on_the_results": {"notes": ["By their coarse meshes of k-points, the list's energies can be several meV off.", "Spins are parallel out to 2.33 Å, and opposed in half of the Co1–Co3 pairs at 2.57 Å and in half of the Co2–Co3 pairs at 2.74 Å.", "This is the lowest state found from 28 collinear starts. The list's distances and energies, per Co, are from rougher runs with fewer k-points, on the structure relaxed from parallel spins. With the two compared states relaxed and with the full k-points, this state lies 10.9 meV per Co below parallel spins. The list leaves out further states, from +11.3 up.", "In its magnetic order, a distortion strains the crystal by up to 0.9% and shifts atoms by up to 0.01 Å, which is averaged out in the structure that is given."]}}